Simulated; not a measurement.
{"subject": "A step of wet etching: the Si–Si bond of SiH(OSiH₃)₂–SiH₃, attacked in water by F⁻, with 3 further water molecules", "context": "The cluster is a free molecule that stands for one site of silicon's native oxide, with no lattice to hold it. The etchant is met in ammonium fluoride and buffered HF. Clusters and etchants are crossed systematically, so this needn't be a workable etch, and one step's rate isn't a film's etch rate.", "cluster_smiles": "[SiH3]O[SiH:1](O[SiH3])[SiH3:2]", "etchant_smiles": "[F-:3]", "numbered_atoms": "1 is the centre, 2 leaves it, and 3 or an atom like it attacks. Protons on N, O, S and halogens are free to move, so the names are of the starting forms.", "total_charge": -1, "method": {"search": "A learned potential (OrbMol-v2), with a correction for the solvent that we fitted to DFT, searched at random for the complexes, intermediates and saddles, with protons passing directly or by way of the other molecules. It kept only paths on which the named etchant breaks the named bond, though a water may bind the centre too, and which leave the cluster's other bonds whole. So an attack by another of the molecules, on another bond or on a capping group may be faster. Most of that search ran on a quicker network that we taught to copy the potential, which then refined the lowest. All structures are closed shells, so no path by way of radicals, or of the solid's own electrons and holes, was searched.", "structures_and_vibrations": "B3LYP-D4 in PySCF, in a C-PCM continuum of water with SMD's radii (but at least 2 Å for metals), then converged the lowest candidates, followed each saddle downhill to both its ends by relaxations in short steps, and gave the vibrations, by differences of its forces. Its basis is def2-SVP on H to F, and def2-TZVP on heavier atoms without the main groups' f functions, with diffuse functions on N, chalcogens and halogens. Every structure, vibration and energy here is from DFT or beyond. ", "energies": "Final energies are single points by PySCF, in the def2-TZVPD basis with density fitting, in SMD's continuum of water at 25 °C, with SMD18's radii for Br and I and at least 2 Å for each metal. Elements past Kr have def2's scalar-relativistic core potentials, and there is no other relativity, no spin–orbit coupling and no counterpoise correction. The second continuum is C-PCM, with 1.2 times the van der Waals radii (1.32 Å for H, and at least 2.4 Å for metals) and no surface tensions. The values in a vacuum are on the same structures. There most ions with two or more negative charges don't bind their last electrons, which only the basis holds in. CCSD(T) is a composite estimate of its basis limit in a vacuum, with ωB97M-V's solvation energy added: Hartree–Fock in quadruple zeta, MP2's correlation extrapolated from triple and quadruple zeta (both by PySCF), and Psi4's DLPNO-CCSD(T) less its local MP2 in triple zeta, with its normal cut-offs, but for a tight one on pairs and looser ones on triples. The bases are jun-cc-pV(n+d)Z for H, B to F and Al to Cl, cc-pwCVnZ for the d block, and aug-cc-pwCVnZ less its highest diffuse shell for the heavier p block, with core potentials from Cu on. The d block's outer cores and the heavier p block's d shells are correlated, and other cores are frozen. On 14 small reactions of ours, the local approximation was 0.014 eV (0.6% of their mean size) from canonical CCSD(T) on average, and at most 0.04 eV (3%), and bound every complex a little too weakly.", "charges_and_bond_orders": "Charges, Wiberg's bond orders (both in intrinsic atomic orbitals) and frontier levels are ωB97M-V's in SMD. Atoms are numbered by their lines in that point's own structure, and angles are in degrees.", "free_energies": "A free energy adds to each method's energy the zero-point and thermal terms of a rigid rotor and harmonic oscillator, with Grimme's free-rotor entropy for soft modes, at 1 mol/L. Each state is the lowest arrangement that was found for it, with no symmetry number or entropy of conformers, so values are for one bond. Changes of conformer and of hydrogen bonds, the moves of protons away from an intermediate's centre or within the reactants' and products' complexes, and a metal's uptake of water are all taken to be fast.", "barriers_and_rates": "The barrier is the largest rise in free energy along the path, from the separate reactants, their complex, or any intermediate that is reached before that rise's top. B3LYP-D4, with estimated thermal terms, judges which minima off the path are so reached. But where such a minimum seemed deep enough to raise the barrier, and its way in lay within about 30 kJ/mol of that top, ωB97M-V at 25 °C settles it for all methods. Every method's barrier is along the path that is lowest by ωB97M-V, which needn't be its own lowest. Rates are Eyring's, with no tunnelling or recrossing. The continuum is that of pure water at 25 °C at every temperature, which is a rough stand-in for a hot or concentrated bath, and its own entropy is counted in the energy. Bringing molecules together costs a gas's entropy here, so a barrier from the separate reactants probably grows too fast with temperature, by roughly 15 kJ/mol in 100 K, and these rates give no reliable activation energy."}, "known_errors": "These calculations missed their check against measurements, in every method. On 31 measured rates of molecules in water, ωB97M-V's barriers are 13 kJ/mol (17%) off on average, which is over a hundredfold in rate. It orders 49 of 53 clearly different pairs of molecules' rates rightly, but its differences are about as far off as the measured ones are large. Against 19 etch rates of Si, Ge and their compounds, each taken as one site's barrier, it's 27 kJ/mol (30%) off, and orders only 16 of 21 clear pairs rightly, so it doesn't predict selectivities. Its 22 activation energies are 30 kJ/mol (51%) too low on average. No molecule tested an oxidation, fluoride's attack on Si, or any bond of Si or Ge but Si–O, and nothing tested HfO₂, ZrO₂, a low-k film or any III–V compound but AlN. For Si–Si and Si–H bonds, ωB97M-V's barriers are 4 kJ/mol (5%) off on average against five etch rates of silicon, in baths with no oxidant. In our own tests, three new searches in place of the one, with an earlier and less thorough way of following them up, moved 102 barriers by 4 kJ/mol (6%) on average, 13 of them by over 10, and by at most 26. Converging and vibrating the structures again in a triple-zeta basis on every atom moved 21 smaller cases' barriers by 1.2 kJ/mol (1.4%) on average, and by at most 4. The forces leave out the grid's response. Adding it, on a finer grid, moved 34 structures' free energies by 0.3 kJ/mol on average (0.4% of a typical barrier), and by at most 3.", "separate_reactants": {"about": "The zero of every level is the cluster alone at 1 mol/L, and the etchant together with its waters at 1 mol/L, each in the continuum.", "cluster": {"centre": "Si3", "centre's_charge": 1.24, "centre's_neighbours": [{"atoms": "Si3–Si4", "group": "SiH₃, which leaves", "length_ang": 2.351, "bond_order": 0.93, "charge": 0.31}, {"atoms": "Si3–O2", "group": "O(Si)", "length_ang": 1.641, "bond_order": 0.73, "charge": -1.01, "hydrogen_bonds_accepted": 0, "angle_from_the_leaving_atom": 110}, {"atoms": "Si3–O5", "group": "O(Si)", "length_ang": 1.641, "bond_order": 0.73, "charge": -1.01, "hydrogen_bonds_accepted": 0, "angle_from_the_leaving_atom": 110}, {"atoms": "Si3–H10", "group": "H", "length_ang": 1.479, "bond_order": 0.88, "charge": -0.18, "angle_from_the_leaving_atom": 114}], "highest_filled_eV": -9.711, "lowest_empty_eV": 0.897}, "etchant_with_its_waters": {"molecules": "F⁻ + 3 H₂O", "highest_filled_eV": -11.043, "imaginary_modes_counted_as_real_per_cm": ["44i"]}}, "mechanism": "associative: the centre takes a new group, and the bond breaks afterwards", "lowest_path_found": [{"point": "the reactants' complex", "molecules": "Si₄H₁₀O₂ + F⁻ + 3 H₂O", "free_energy_at_25_C_kJ_per_mol": {"ωB97M-V": 30.5, "PBE0-D3(BJ)": 39.6, "r²SCAN-D4": 29.8, "ωB97M-V in C-PCM": 29.5}, "energy_without_thermal_terms_by_ωB97M-V_kJ_per_mol": -45.7, "centre": "Si3", "centre's_charge": 1.23, "centre's_neighbours": [{"atoms": "Si3–Si6", "group": "SiH₃, which leaves", "length_ang": 2.338, "bond_order": 0.93, "charge": 0.32}, {"atoms": "Si3–O2", "group": "O(Si)", "length_ang": 1.684, "bond_order": 0.65, "charge": -1.03, "hydrogen_bonds_accepted": 0, "angle_from_the_leaving_atom": 105}, {"atoms": "Si3–O4", "group": "O(Si)", "length_ang": 1.658, "bond_order": 0.7, "charge": -1.01, "hydrogen_bonds_accepted": 0, "angle_from_the_leaving_atom": 114}, {"atoms": "Si3–H14", "group": "H", "length_ang": 1.475, "bond_order": 0.87, "charge": -0.19, "angle_from_the_leaving_atom": 119}]}, {"point": "saddle 1", "what": "Between the two ends of its descents, Si3–F7 forms.", "unstable_mode_per_cm": "44i", "that_mode_mostly_changes": ["Si3–F7"], "free_energy_at_25_C_kJ_per_mol": {"ωB97M-V": 39.7, "PBE0-D3(BJ)": 46.9, "r²SCAN-D4": 38.2, "CCSD(T)": 50.1, "ωB97M-V in C-PCM": 39.5}, "energy_without_thermal_terms_by_ωB97M-V_kJ_per_mol": -36.0, "centre": "Si3", "centre's_charge": 1.21, "centre's_neighbours": [{"atoms": "Si3–Si6", "group": "SiH₃, which leaves", "length_ang": 2.332, "bond_order": 0.94, "charge": 0.35}, {"atoms": "Si3–O2", "group": "O(Si)", "length_ang": 1.653, "bond_order": 0.71, "charge": -1.01, "hydrogen_bonds_accepted": 0, "angle_from_the_leaving_atom": 113}, {"atoms": "Si3–O4", "group": "O(Si)", "length_ang": 1.688, "bond_order": 0.65, "charge": -1.02, "hydrogen_bonds_accepted": 0, "angle_from_the_leaving_atom": 106}, {"atoms": "Si3–F7", "group": "F", "length_ang": 2.392, "bond_order": 0.14, "charge": -0.68, "hydrogen_bonds_accepted": 2, "angle_from_the_leaving_atom": 73}, {"atoms": "Si3–H14", "group": "H", "length_ang": 1.475, "bond_order": 0.87, "charge": -0.19, "angle_from_the_leaving_atom": 120}]}, {"point": "intermediate 1", "what": "an adduct", "molecules": "Si₄H₁₀O₂F⁻ + 3 H₂O", "free_energy_at_25_C_kJ_per_mol": {"ωB97M-V": 22.0, "PBE0-D3(BJ)": 31.3, "r²SCAN-D4": 22.3, "CCSD(T)": 30.4, "ωB97M-V in C-PCM": 18.1}, "energy_without_thermal_terms_by_ωB97M-V_kJ_per_mol": -56.2, "centre": "Si3", "centre's_charge": 1.25, "centre's_neighbours": [{"atoms": "Si3–Si6", "group": "SiH₃, which leaves", "length_ang": 2.357, "bond_order": 0.9, "charge": 0.28}, {"atoms": "Si3–O2", "group": "O(Si)", "length_ang": 1.682, "bond_order": 0.67, "charge": -1.0, "hydrogen_bonds_accepted": 0, "angle_from_the_leaving_atom": 115}, {"atoms": "Si3–O4", "group": "O(Si)", "length_ang": 1.786, "bond_order": 0.51, "charge": -1.02, "hydrogen_bonds_accepted": 1, "angle_from_the_leaving_atom": 95}, {"atoms": "Si3–F7", "group": "F", "length_ang": 1.84, "bond_order": 0.38, "charge": -0.65, "hydrogen_bonds_accepted": 1, "angle_from_the_leaving_atom": 86}, {"atoms": "Si3–H14", "group": "H", "length_ang": 1.482, "bond_order": 0.85, "charge": -0.21, "angle_from_the_leaving_atom": 126}]}, {"point": "held point 1", "what": "No lower saddle was found for this part, in which Si3–Si6 breaks. In its place this is the structure relaxed with Si3–Si6 held apart, from which DFT falls to the bonded side when it's let go.", "force_left_on_that_bond_eV_per_ang": 0.12, "free_energy_at_25_C_kJ_per_mol": {"ωB97M-V": 46.2, "PBE0-D3(BJ)": 59.7, "r²SCAN-D4": 55.6, "CCSD(T)": 56.2, "ωB97M-V in C-PCM": 44.5}, "energy_without_thermal_terms_by_ωB97M-V_kJ_per_mol": -23.0, "centre": "Si3", "centre's_charge": 1.73, "centre's_neighbours": [{"atoms": "Si3–Si6", "group": "SiH₃, which leaves", "length_ang": 3.816, "bond_order": 0.06, "charge": -0.3}, {"atoms": "Si3–O2", "group": "O(Si)", "length_ang": 1.613, "bond_order": 0.76, "charge": -1.01, "hydrogen_bonds_accepted": 0, "angle_from_the_leaving_atom": 79}, {"atoms": "Si3–O4", "group": "O(Si)", "length_ang": 1.624, "bond_order": 0.74, "charge": -1.01, "hydrogen_bonds_accepted": 1, "angle_from_the_leaving_atom": 77}, {"atoms": "Si3–F7", "group": "F", "length_ang": 1.622, "bond_order": 0.61, "charge": -0.59, "hydrogen_bonds_accepted": 0, "angle_from_the_leaving_atom": 176}, {"atoms": "Si3–H14", "group": "H", "length_ang": 1.461, "bond_order": 0.84, "charge": -0.21, "angle_from_the_leaving_atom": 71}]}, {"point": "intermediate 2", "what": "an intermediate with the bond broken and a new group on the centre", "molecules": "Si₃H₇O₂F + SiH₃⁻ + 3 H₂O", "free_energy_at_25_C_kJ_per_mol": {"ωB97M-V": 35.2, "PBE0-D3(BJ)": 47.8, "r²SCAN-D4": 41.3, "CCSD(T)": 45.8, "ωB97M-V in C-PCM": 33.8}, "energy_without_thermal_terms_by_ωB97M-V_kJ_per_mol": -29.3, "centre": "Si3", "centre's_charge": 1.74, "centre's_neighbours": [{"atoms": "Si3–Si6", "group": "SiH₃, which leaves", "length_ang": 3.759, "bond_order": 0, "charge": -0.29}, {"atoms": "Si3–O2", "group": "O(Si)", "length_ang": 1.611, "bond_order": 0.76, "charge": -1.01, "hydrogen_bonds_accepted": 0, "angle_from_the_leaving_atom": 89}, {"atoms": "Si3–O4", "group": "O(Si)", "length_ang": 1.621, "bond_order": 0.74, "charge": -1.01, "hydrogen_bonds_accepted": 1, "angle_from_the_leaving_atom": 82}, {"atoms": "Si3–F7", "group": "F", "length_ang": 1.617, "bond_order": 0.62, "charge": -0.59, "hydrogen_bonds_accepted": 0, "angle_from_the_leaving_atom": 159}, {"atoms": "Si3–H14", "group": "H", "length_ang": 1.461, "bond_order": 0.84, "charge": -0.2, "angle_from_the_leaving_atom": 53}]}, {"point": "saddle 2", "what": "Between the two ends of its descents, Si3–O10 forms.", "unstable_mode_per_cm": "67i", "that_mode_mostly_changes": ["Si3–O10"], "free_energy_at_25_C_kJ_per_mol": {"ωB97M-V": 48.7, "PBE0-D3(BJ)": 61.6, "r²SCAN-D4": 50.3, "CCSD(T)": 63.1, "ωB97M-V in C-PCM": 41.8}, "energy_without_thermal_terms_by_ωB97M-V_kJ_per_mol": -26.6, "centre": "Si3", "centre's_charge": 1.69, "centre's_neighbours": [{"atoms": "Si3–Si6", "group": "SiH₃, which leaves", "length_ang": 4.499, "bond_order": 0, "charge": -0.29}, {"atoms": "Si3–O2", "group": "O(Si)", "length_ang": 1.633, "bond_order": 0.72, "charge": -1.02, "hydrogen_bonds_accepted": 0, "angle_from_the_leaving_atom": 57}, {"atoms": "Si3–O4", "group": "O(Si)", "length_ang": 1.636, "bond_order": 0.72, "charge": -1.02, "hydrogen_bonds_accepted": 0, "angle_from_the_leaving_atom": 71}, {"atoms": "Si3–F7", "group": "F", "length_ang": 1.669, "bond_order": 0.54, "charge": -0.63, "hydrogen_bonds_accepted": 0, "angle_from_the_leaving_atom": 138}, {"atoms": "Si3–O10", "group": "OH₂", "length_ang": 2.214, "bond_order": 0.24, "charge": -0.73, "hydrogen_bonds_accepted": 0, "angle_from_the_leaving_atom": 47}, {"atoms": "Si3–H14", "group": "H", "length_ang": 1.463, "bond_order": 0.84, "charge": -0.21, "angle_from_the_leaving_atom": 124}]}, {"point": "intermediate 3", "what": "an intermediate with the bond broken and a new group on the centre", "molecules": "Si₃H₉O₃F + SiH₃⁻ + 2 H₂O", "free_energy_at_25_C_kJ_per_mol": {"ωB97M-V": 46.8, "PBE0-D3(BJ)": 58.9, "r²SCAN-D4": 47.2, "CCSD(T)": 61.3, "ωB97M-V in C-PCM": 40.0}, "energy_without_thermal_terms_by_ωB97M-V_kJ_per_mol": -27.0, "centre": "Si3", "centre's_charge": 1.68, "centre's_neighbours": [{"atoms": "Si3–Si6", "group": "SiH₃, which leaves", "length_ang": 4.411, "bond_order": 0, "charge": -0.29}, {"atoms": "Si3–O2", "group": "O(Si)", "length_ang": 1.64, "bond_order": 0.71, "charge": -1.02, "hydrogen_bonds_accepted": 0, "angle_from_the_leaving_atom": 58}, {"atoms": "Si3–O4", "group": "O(Si)", "length_ang": 1.643, "bond_order": 0.71, "charge": -1.02, "hydrogen_bonds_accepted": 0, "angle_from_the_leaving_atom": 71}, {"atoms": "Si3–F7", "group": "F", "length_ang": 1.682, "bond_order": 0.53, "charge": -0.64, "hydrogen_bonds_accepted": 0, "angle_from_the_leaving_atom": 137}, {"atoms": "Si3–O10", "group": "OH₂", "length_ang": 2.096, "bond_order": 0.29, "charge": -0.72, "hydrogen_bonds_accepted": 0, "angle_from_the_leaving_atom": 47}, {"atoms": "Si3–H14", "group": "H", "length_ang": 1.466, "bond_order": 0.84, "charge": -0.22, "angle_from_the_leaving_atom": 127}]}, {"point": "saddle 3", "what": "Between the two ends of its descents, H25 moves from O10 to Si6.", "unstable_mode_per_cm": "484i", "that_mode_mostly_changes": ["Si6–H25", "O10–H25"], "free_energy_at_25_C_kJ_per_mol": {"ωB97M-V": 47.2, "PBE0-D3(BJ)": 57.7, "r²SCAN-D4": 40.3, "CCSD(T)": 62.4, "ωB97M-V in C-PCM": 39.3}, "energy_without_thermal_terms_by_ωB97M-V_kJ_per_mol": -22.5, "centre": "Si3", "centre's_charge": 1.66, "centre's_neighbours": [{"atoms": "Si3–Si6", "group": "SiH₃, which leaves", "length_ang": 4.202, "bond_order": 0, "charge": -0.13}, {"atoms": "Si3–O2", "group": "O(Si)", "length_ang": 1.653, "bond_order": 0.69, "charge": -1.02, "hydrogen_bonds_accepted": 0, "angle_from_the_leaving_atom": 75}, {"atoms": "Si3–O4", "group": "O(Si)", "length_ang": 1.683, "bond_order": 0.65, "charge": -1.0, "hydrogen_bonds_accepted": 1, "angle_from_the_leaving_atom": 63}, {"atoms": "Si3–F7", "group": "F", "length_ang": 1.726, "bond_order": 0.48, "charge": -0.65, "hydrogen_bonds_accepted": 0, "angle_from_the_leaving_atom": 141}, {"atoms": "Si3–O10", "group": "OH₂", "length_ang": 1.863, "bond_order": 0.44, "charge": -0.76, "hydrogen_bonds_accepted": 0, "angle_from_the_leaving_atom": 43}, {"atoms": "Si3–H14", "group": "H", "length_ang": 1.477, "bond_order": 0.83, "charge": -0.23, "angle_from_the_leaving_atom": 128}], "other_changing_bonds": [{"atoms": "Si6–H25", "length_ang": 1.969, "bond_order": 0.4}, {"atoms": "O10–H25", "length_ang": 1.134, "bond_order": 0.5}], "other_imaginary_modes_counted_as_real_per_cm": ["31i"]}, {"point": "the products' complex", "molecules": "Si₃H₈O₃F⁻ + SiH₄ + 2 H₂O", "free_energy_at_25_C_kJ_per_mol": {"ωB97M-V": -93.6, "PBE0-D3(BJ)": -63.1, "r²SCAN-D4": -85.8, "CCSD(T)": -83.3, "ωB97M-V in C-PCM": -98.9}, "energy_without_thermal_terms_by_ωB97M-V_kJ_per_mol": -169.0, "centre": "Si3", "centre's_charge": 1.66, "centre's_neighbours": [{"atoms": "Si3–Si6", "group": "SiH₄, which leaves", "length_ang": 4.163, "bond_order": 0, "charge": 0.57}, {"atoms": "Si3–O2", "group": "O(Si)", "length_ang": 1.767, "bond_order": 0.52, "charge": -1.01, "hydrogen_bonds_accepted": 1}, {"atoms": "Si3–O4", "group": "O(Si)", "length_ang": 1.68, "bond_order": 0.66, "charge": -1.01, "hydrogen_bonds_accepted": 0}, {"atoms": "Si3–F7", "group": "F", "length_ang": 1.774, "bond_order": 0.45, "charge": -0.67, "hydrogen_bonds_accepted": 0}, {"atoms": "Si3–O10", "group": "OH", "length_ang": 1.693, "bond_order": 0.68, "charge": -0.88, "hydrogen_bonds_accepted": 1}, {"atoms": "Si3–H14", "group": "H", "length_ang": 1.479, "bond_order": 0.81, "charge": -0.25}]}], "barrier": {"at_25_C_kJ_per_mol": {"ωB97M-V": 48.7, "PBE0-D3(BJ)": 61.6, "r²SCAN-D4": 55.6, "LC-ωPBE-D3(BJ)": 75.6, "CCSD(T)": 63.1, "ωB97M-V in C-PCM": 44.5}, "range_over_the_methods_kJ_per_mol": 31.1, "that_range_as_percent_of_ωB97M-V's_barrier": 64, "by_ωB97M-V_it_runs": "from the separate reactants to saddle 2", "its_parts_by_ωB97M-V_kJ_per_mol": {"energy_in_a_vacuum": -102.3, "the_continuum": 75.7, "zero_point_energy": 10.9, "thermal_enthalpy": -4.8, "minus_T_times_entropy": 69.2}, "the_same_rise_by_the_structures'_B3LYP-D4_kJ_per_mol": 85.3}, "rates": [{"celsius": 25, "barrier_by_ωB97M-V_kJ_per_mol": 48.7, "log10_of_the_rate_per_second_with_1_mol_per_L_of_etchant": {"ωB97M-V": 4.3, "PBE0-D3(BJ)": 2.0, "r²SCAN-D4": 3.0, "LC-ωPBE-D3(BJ)": -0.5, "CCSD(T)": 1.7, "ωB97M-V in C-PCM": 5.0}, "log10_of_the_dilute_rate_constant_from_the_separate_reactants_by_ωB97M-V_L_per_mol_s": 4.3}, {"celsius": 80, "barrier_by_ωB97M-V_kJ_per_mol": 60.6, "log10_of_the_rate_per_second_with_1_mol_per_L_of_etchant": {"ωB97M-V": 3.9, "PBE0-D3(BJ)": 2.0, "r²SCAN-D4": 3.0, "LC-ωPBE-D3(BJ)": -0.1, "CCSD(T)": 1.8, "ωB97M-V in C-PCM": 4.6}}], "another_path": {"mechanism": "associative: the centre takes a new group, and the bond breaks afterwards", "points": ["the reactants' complex", "saddle 1", "intermediate 1", "held point 1", "intermediate 2", {"point": "saddle 4", "what": "Between the two ends of its descents, Si3–O10 forms and H25 moves from O10 to Si6.", "unstable_mode_per_cm": "591i", "that_mode_mostly_changes": ["Si6–H25", "O10–H25"], "free_energy_at_25_C_kJ_per_mol": {"ωB97M-V": 53.0, "PBE0-D3(BJ)": 62.3, "r²SCAN-D4": 49.0, "CCSD(T)": 67.3, "ωB97M-V in C-PCM": 48.0}, "energy_without_thermal_terms_by_ωB97M-V_kJ_per_mol": -10.8, "centre": "Si3", "centre's_charge": 1.68, "centre's_neighbours": [{"atoms": "Si3–Si6", "group": "SiH₃, which leaves", "length_ang": 4.462, "bond_order": 0, "charge": -0.1}, {"atoms": "Si3–O2", "group": "O(Si)", "length_ang": 1.643, "bond_order": 0.71, "charge": -1.01, "hydrogen_bonds_accepted": 0, "angle_from_the_leaving_atom": 71}, {"atoms": "Si3–O4", "group": "O(Si)", "length_ang": 1.643, "bond_order": 0.7, "charge": -1.02, "hydrogen_bonds_accepted": 0, "angle_from_the_leaving_atom": 68}, {"atoms": "Si3–F7", "group": "F", "length_ang": 1.691, "bond_order": 0.51, "charge": -0.65, "hydrogen_bonds_accepted": 0, "angle_from_the_leaving_atom": 148}, {"atoms": "Si3–O10", "group": "OH₂", "length_ang": 2.033, "bond_order": 0.32, "charge": -0.73, "hydrogen_bonds_accepted": 1, "angle_from_the_leaving_atom": 37}, {"atoms": "Si3–H14", "group": "H", "length_ang": 1.469, "bond_order": 0.84, "charge": -0.22, "angle_from_the_leaving_atom": 119}], "other_changing_bonds": [{"atoms": "Si6–H25", "length_ang": 1.956, "bond_order": 0.42}, {"atoms": "O10–H25", "length_ang": 1.147, "bond_order": 0.49}]}, "the products' complex"], "barrier_at_25_C_kJ_per_mol": {"ωB97M-V": 53.0, "PBE0-D3(BJ)": 62.3, "r²SCAN-D4": 55.6, "LC-ωPBE-D3(BJ)": 73.6, "CCSD(T)": 67.3, "ωB97M-V in C-PCM": 48.0}}, "net_reaction": {"about": "That bond's reaction with the neutral reagent, between separate molecules in the continuum with no explicit water, each at 1 mol/L but for water, which is pure. Against eight measured equilibria, ωB97M-V's net reactions are 28 kJ/mol (109%) too favourable for the four in which HF replaces a borate's OH, and 6 (47%) off on average for the rest. Against the NBS tables (Wagman et al., J. Phys. Chem. Ref. Data 11, Suppl. 2, 1982), ωB97M-V in SMD hydrates a lone HF 14 kJ/mol (43%) too weakly, and a water 4 kJ/mol (16%) too strongly, which by itself makes the side with HF too high.", "smiles": "F + [SiH3]O[SiH]([SiH3])O[SiH3] >> F[SiH](O[SiH3])O[SiH3] + [SiH4]", "free_energy_at_25_C_kJ_per_mol": {"ωB97M-V": -167.2, "PBE0-D3(BJ)": -143.8, "r²SCAN-D4": -162.8, "CCSD(T)": -162.9, "ωB97M-V in C-PCM": -168.5}, "energy_without_thermal_terms_by_ωB97M-V_kJ_per_mol": -161.9}, "starts_in_the_search": 8851, "doubts": ["Some of these results are doubtful; see the notes after them."], "series": ["SiH–SiH₃, with SiH₃ or OSiH₃ on the centre, in which what changes is the number of OSiH₃ groups on the centre", "SiH(OSiH₃)₂–SiH₃ with each etchant"], "structures_ang": {"the separate cluster": ["Si -0.130 -2.521 0.706", "O -0.187 -1.541 -0.617", "Si -0.222 -0.019 -1.230", "Si -2.047 1.151 -0.322", "O 1.175 0.759 -0.861", "Si 2.127 1.476 0.278", "H 1.213 -2.439 1.330", "H -1.158 -2.097 1.688", "H -0.397 -3.907 0.261", "H -0.267 -0.149 -2.703", "H -3.322 0.463 -0.657", "H -2.097 2.537 -0.858", "H -1.918 1.218 1.158", "H 3.106 2.340 -0.419", "H 1.288 2.294 1.187", "H 2.836 0.436 1.060"], "the reactants' complex": ["Si 4.266 -0.386 -0.320", "O 2.972 -0.222 0.675", "Si 1.339 0.162 0.523", "O 1.400 1.394 -0.586", "Si 0.336 2.350 -1.402", "Si 0.327 -1.788 -0.275", "F -0.970 0.639 0.404", "O -4.105 -1.306 1.140", "O -3.037 0.075 -1.069", "O -1.999 -0.190 2.641", "H 5.283 -1.217 0.369", "H 4.859 0.937 -0.640", "H 3.874 -1.049 -1.592", "H 1.033 0.614 1.894", "H -0.584 1.569 -2.259", "H -0.424 3.252 -0.507", "H 1.174 3.197 -2.291", "H 1.322 -2.871 -0.536", "H -0.655 -2.336 0.698", "H -0.380 -1.539 -1.560", "H -3.435 -0.965 1.773", "H -3.827 -0.891 0.293", "H -2.212 0.303 -0.557", "H -2.730 -0.496 -1.789", "H -2.250 0.588 3.161", "H -1.579 0.175 1.812"], "saddle 1": ["Si -1.432 0.731 -1.652", "O -0.328 0.251 -0.540", "Si 0.790 -0.919 -0.201", "O 1.437 -1.288 -1.715", "Si 2.285 -0.591 -2.933", "Si 2.575 -0.109 1.063", "F -0.015 -0.605 2.030", "O -0.753 1.864 2.301", "O -3.375 1.080 1.628", "O -2.410 -1.557 1.758", "H -0.834 0.720 -3.012", "H -2.610 -0.172 -1.642", "H -1.859 2.109 -1.320", "H 0.180 -2.218 0.141", "H 3.644 -1.183 -3.006", "H 1.586 -0.831 -4.220", "H 2.411 0.874 -2.718", "H 3.789 0.082 0.211", "H 2.959 -1.065 2.135", "H 2.277 1.209 1.680", "H -0.424 0.926 2.185", "H -0.326 2.363 1.590", "H -2.505 1.485 1.845", "H -3.165 0.120 1.621", "H -2.431 -2.038 0.918", "H -1.467 -1.237 1.852"], "intermediate 1": ["Si 0.833 -1.614 -3.133", "O 1.035 -0.595 -1.861", "Si 0.308 -0.429 -0.353", "O 1.169 1.098 -0.009", "Si 1.690 2.277 -1.018", "Si -1.832 0.558 -0.363", "F -0.575 -2.022 -0.612", "O -1.184 -0.350 3.331", "O 0.681 1.562 2.616", "O -1.401 -2.787 1.928", "H 1.249 -3.001 -2.809", "H -0.570 -1.628 -3.615", "H 1.701 -1.111 -4.227", "H 0.956 -1.078 0.812", "H 2.947 1.906 -1.720", "H 0.668 2.610 -2.047", "H 1.955 3.496 -0.211", "H -1.853 1.999 0.027", "H -2.808 -0.139 0.522", "H -2.409 0.491 -1.741", "H -2.037 0.101 3.245", "H -0.515 0.325 3.056", "H 0.928 1.436 1.664", "H 1.501 1.413 3.110", "H -1.302 -1.930 2.399", "H -1.135 -2.588 1.008"], "held point 1": ["Si -0.047 -2.896 -2.388", "O 0.302 -2.674 -0.787", "Si 0.681 -1.690 0.435", "O -0.563 -0.779 0.944", "Si -1.879 0.097 0.428", "Si 0.200 0.810 -2.407", "F 0.967 -2.681 1.687", "O -0.147 0.096 3.788", "O 1.819 2.203 0.547", "O 0.148 2.631 2.692", "H -0.205 -4.364 -2.550", "H -1.313 -2.229 -2.759", "H 1.065 -2.436 -3.246", "H 1.920 -0.939 0.248", "H -2.811 0.105 1.583", "H -1.504 1.488 0.106", "H -2.528 -0.566 -0.722", "H -1.103 1.324 -3.027", "H 1.022 0.849 -3.700", "H 0.662 2.199 -1.919", "H -0.327 -0.423 2.986", "H -0.042 1.013 3.441", "H 1.362 2.065 -0.308", "H 2.316 1.382 0.691", "H 0.712 2.488 1.893", "H -0.707 2.928 2.344"], "intermediate 2": ["Si -1.258 -1.830 -2.975", "O -0.924 -1.968 -1.363", "Si -0.271 -1.482 0.028", "O -1.068 -0.230 0.681", "Si -1.919 1.164 0.386", "Si 1.507 1.265 -1.821", "F -0.489 -2.704 1.064", "O -0.587 -0.468 3.707", "O 2.043 -0.149 2.906", "O 1.985 2.107 1.368", "H -2.048 -3.026 -3.349", "H 0.000 -1.798 -3.753", "H -2.052 -0.608 -3.227", "H 1.171 -1.263 -0.048", "H -2.954 1.262 1.440", "H -2.556 1.092 -0.947", "H -1.011 2.328 0.466", "H 0.110 0.647 -1.906", "H 1.363 2.159 -3.053", "H 2.230 0.114 -2.518", "H -1.054 -0.486 2.857", "H 0.359 -0.369 3.444", "H 2.036 0.648 2.315", "H 2.321 -0.882 2.336", "H 1.168 2.588 1.574", "H 1.898 1.890 0.386"], "saddle 2": ["Si 1.311 -1.696 -1.605", "O 0.289 -1.525 -0.332", "Si 0.182 -1.546 1.298", "O 1.218 -0.564 2.098", "Si 1.329 0.848 2.936", "Si 0.728 2.228 -1.089", "F 1.000 -2.973 1.582", "O -3.332 -0.459 -0.221", "O -2.021 0.648 -2.340", "O -1.035 0.286 1.050", "H 2.703 -1.383 -1.203", "H 0.882 -0.780 -2.686", "H 1.251 -3.093 -2.101", "H -1.085 -1.951 1.906", "H 0.253 0.935 3.953", "H 1.253 2.018 2.034", "H 2.645 0.842 3.618", "H 1.036 3.586 -0.467", "H 1.043 2.600 -2.535", "H 2.055 1.548 -0.771", "H -2.930 -0.138 -1.068", "H -3.353 -1.425 -0.300", "H -1.590 0.003 -2.923", "H -1.267 1.089 -1.861", "H -1.916 0.018 0.680", "H -0.648 0.885 0.348"], "intermediate 3": ["Si 1.358 -1.707 -1.586", "O 0.295 -1.513 -0.353", "Si 0.174 -1.479 1.283", "O 1.222 -0.491 2.073", "Si 1.316 0.911 2.926", "Si 0.697 2.203 -1.089", "F 1.037 -2.892 1.579", "O -3.321 -0.474 -0.185", "O -2.045 0.597 -2.340", "O -1.014 0.228 1.025", "H 0.960 -0.822 -2.704", "H 1.328 -3.116 -2.053", "H 2.736 -1.373 -1.151", "H -1.060 -1.954 1.918", "H 0.252 0.966 3.958", "H 1.202 2.092 2.040", "H 2.641 0.929 3.591", "H 0.970 3.592 -0.525", "H 0.976 2.527 -2.554", "H 2.046 1.574 -0.766", "H -2.943 -0.171 -1.050", "H -3.379 -1.440 -0.258", "H -1.607 -0.048 -2.917", "H -1.298 1.042 -1.858", "H -1.907 -0.033 0.666", "H -0.637 0.849 0.329"], "saddle 3": ["Si 2.797 -1.401 -1.088", "O 2.353 -0.196 -0.076", "Si 1.290 0.416 1.033", "O 0.053 1.366 0.398", "Si 0.122 2.873 -0.287", "Si -1.145 -1.340 -1.908", "F 2.285 1.803 1.288", "O -2.643 0.683 0.748", "O -1.909 -1.266 2.529", "O 0.233 -1.109 0.858", "H 4.281 -1.423 -1.139", "H 2.279 -1.148 -2.454", "H 2.319 -2.726 -0.623", "H 1.345 0.115 2.478", "H 1.221 2.960 -1.277", "H 0.285 3.932 0.737", "H -1.174 3.072 -0.979", "H -2.599 -0.884 -1.838", "H -0.650 -0.358 -2.955", "H -1.325 -2.567 -2.783", "H -2.884 0.194 -0.057", "H -1.694 0.905 0.613", "H -2.327 -0.548 1.993", "H -1.771 -0.880 3.408", "H -0.252 -1.270 -0.154", "H -0.490 -1.205 1.533"], "the products' complex": ["Si 0.509 1.342 -1.553", "O -0.060 0.053 -0.718", "Si 0.663 -0.804 0.647", "O 1.430 0.595 1.171", "Si 2.494 0.936 2.374", "Si -2.728 1.607 0.786", "F 1.352 -1.691 2.021", "O 0.124 -2.906 -2.554", "O -2.103 -1.262 -1.909", "O 1.529 -1.804 -0.408", "H 1.947 1.193 -1.904", "H -0.267 1.440 -2.816", "H 0.343 2.622 -0.819", "H -0.676 -1.194 1.138", "H 2.848 2.372 2.241", "H 1.901 0.725 3.719", "H 3.740 0.137 2.262", "H -1.488 1.826 1.566", "H -3.821 2.420 1.380", "H -2.530 2.034 -0.619", "H -3.116 0.178 0.831", "H 0.673 -2.541 -1.824", "H -1.414 -0.744 -1.419", "H -0.733 -2.448 -2.430", "H -2.681 -1.622 -1.220", "H 2.065 -2.462 0.057"], "saddle 4": ["Si -2.949 -0.100 1.434", "O -1.990 -1.369 1.047", "Si -0.818 -2.073 0.135", "O 0.733 -1.702 0.530", "Si 1.771 -0.846 1.461", "Si -0.137 2.336 0.245", "F -0.849 -3.538 0.978", "O 2.720 1.785 -2.222", "O 1.557 -0.718 -2.595", "O -0.734 -0.421 -1.048", "H -2.226 0.851 2.311", "H -4.125 -0.633 2.166", "H -3.419 0.610 0.220", "H -1.143 -2.722 -1.142", "H 2.854 -1.758 1.909", "H 1.075 -0.298 2.651", "H 2.373 0.264 0.687", "H 0.248 2.432 1.706", "H -1.199 3.417 0.184", "H 1.027 3.112 -0.358", "H 2.326 0.891 -2.350", "H 2.135 2.212 -1.573", "H 2.080 -1.395 -2.138", "H 0.732 -0.641 -2.061", "H -0.530 0.597 -0.560", "H -1.510 -0.292 -1.619"]}, "notes_on_the_results": {"doubts": ["The structures' own method gives a barrier 37 kJ/mol higher, so ωB97M-V's own saddle may lie elsewhere."]}, "run_times": ["search by a learned potential (OrbMol-v2) plus a model of solvation (26 atoms): 803 s on 32 vCPUs (AMD EPYC).", "convergence of saddles, with the descents to their ends, by B3LYP-D4 in C-PCM water, in PySCF, 5 runs (26 atoms): 438 to 957 s each on 8 vCPUs (AMD EPYC).", "relaxation of the lowest candidates by B3LYP-D4 in C-PCM water, in PySCF, 6 runs (26 atoms): 78 to 484 s each on 8 vCPUs (AMD EPYC, Intel Xeon).", "vibrations by B3LYP-D4 in C-PCM water, in PySCF, 12 runs (13 to 26 atoms): 113 to 996 s each on 16 vCPUs (AMD EPYC, Intel Xeon).", "def2-TZVPD single points in PySCF, in four functionals in SMD water, and in ωB97M-V also in C-PCM and a vacuum, 16 runs (2 to 26 atoms): 11 to 1,059 s each on 4 vCPUs (AMD EPYC, Intel Xeon).", "search by a learned potential (OrbMol-v2) plus a model of solvation, 3 runs (10 to 16 atoms): 126 to 170 s each on 16 vCPUs (AMD EPYC, Intel Xeon).", "relaxation of the lowest candidates by B3LYP-D4 in C-PCM water, in PySCF, 5 runs (2 to 16 atoms): 12 to 241 s each on 4 vCPUs (AMD EPYC, Intel Xeon).", "vibrations by B3LYP-D4 in C-PCM water, in PySCF, 3 runs (2 to 10 atoms): 7 to 75 s each on 4 vCPUs (AMD EPYC, Intel Xeon).", "search by a learned potential (OrbMol-v2) plus a model of solvation, 2 runs (2 to 5 atoms): 11 to 16 s each on 4 vCPUs (AMD EPYC)."]}